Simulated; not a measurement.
{"formula": "Cs3RbCd2H8", "space_group": "P-3m1", "property": "band gap", "method": {"name": "HSE06, without phonons or spin–orbit coupling, but for the values that name the coupling", "program": "dft", "known_error": "In our tests on crystals other than halides to which it gave 4 to 6 eV, HSE06 missed 14 measured band gaps by 0.4 eV on average, nearly always too narrow, and 28 edges of absorption by as much, either way."}, "notes": ["HSE06's band edges were sought on its k-mesh, at points where the ground state's bands lie at or near their edges, and where its own levels pointed to a narrower gap. So a place that symmetry doesn't fix is usually taken from those bands, and is only rough.", "Coordinates of k are in the reciprocal axes of the conventional cell."], "values": {"band_gap_eV": 4.52, "gap_type": "indirect", "valence_top_at": "Γ", "conduction_bottom_at": "M", "least_direct_gap_eV": 4.77, "least_direct_gap_at": "near k = (0.31, 0.31, 0)", "band_gap_with_spin_orbit_eV": 4.52}, "structure": {"cell": {"a": 6.624, "c": 8.69}, "sites": [["Cs", "1a", 0, 0, 0], ["Cs", "2d", "1/3", "2/3", 0.3201], ["Rb", "1b", 0, 0, 0.5], ["Cd", "2d", "1/3", "2/3", 0.7792], ["H", "2d", "1/3", "2/3", 0.9847], ["H", "6i", 0.1847, 0.8153, 0.6982]], "relaxed_in": "r²SCAN", "starting_structure": "a calculated one from the Alexandria database"}, "ground_state": {"method": "r²SCAN", "program": "dft", "energy_above_hull_meV_per_atom": 23, "band_gap_eV": 3.98, "magnetic_order": "none"}, "notes_on_the_results": {"notes": ["Spin–orbit coupling doesn't change the gap in r²SCAN on this structure, and so is taken not to change HSE06's."]}, "run_times": {"this_property": ["HSE06 single point with band energies (14 atoms, 18 k-points, bands at 3 k-points): 15 s on 16 vCPUs (Intel Xeon).", "r²SCAN+SOC single point with band energies (14 atoms, 36 k-points, with a search for the band edges over many further k-points): 11 s on 16 vCPUs (Intel Xeon).", "Together these used 6.9 vCPU-minutes.", "Of these, the runs added for a study of the band edges with spin–orbit coupling (methods run: r²SCAN+SOC) used 2.9 vCPU-minutes.", "A calculation may also rest on runs that weren't added for it."]}}